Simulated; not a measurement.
{"formula": "Cu2CdSnSe2S2", "space_group": "Fmm2", "property": "shifts of the vibrations at Γ with pressure", "method": {"name": "harmonic modes at Γ, from force constants by perturbation theory in r²SCAN, in cells with 1% less and more volume, with the shape and atoms relaxed", "program": "The DFT code, with our own scripts for the modes and their slopes", "known_error": "In our tests on 14 insulators without moments, half of 62 measured slopes, all under 10 cm⁻¹ per GPa, were met within 0.4, and nine in ten within 1.1."}, "notes": ["A Grüneisen parameter is −d ln ν/d ln V, and a slope is that times the frequency over the bulk modulus, both at zero pressure and 0 K.", "In our tests, two codes' Grüneisen parameters differed by up to 0.15 for lines above 170 cm⁻¹, and mostly by up to 0.4 for those from 90 to 150, and none under 90 was compared. For a line near 90 cm⁻¹ that pressure softens fast, they were −5.9 and −4.4.", "Polar modes are taken at their transverse frequencies.", "The values leave out spin–orbit coupling.", "The remaining notes are on the crystal's structure and ground state.", "r²SCAN puts Cu's and Ag's filled d levels too high, so such a compound's gap is typically 0.6 to 1.1 eV too narrow, and can close."], "structure": {"cell": {"a": 8.08, "b": 8.071, "c": 11.194}, "sites": [["Cu", "8b", 0.25, 0.25, 0], ["Cd", "4a", 0, 0, 0.2282], ["Sn", "4a", 0, 0, 0.7345], ["Se", "8d", 0.2464, 0, 0.8776], ["S", "8c", 0, 0.2393, 0.5976]], "relaxed_in": "r²SCAN", "starting_structure": "a calculated one from the Open Quantum Materials Database"}, "values": {"highest_mode_slope_cm-1_per_GPa": 7.1, "highest_mode_gruneisen_parameter": 1.49, "least_gruneisen_parameter_of_modes_from_50_cm-1": -2.3, "modes": [{"frequency_cm-1": 52, "symmetry": "B2", "allowed_in": "Raman and infrared", "gruneisen_parameter": -2.3, "slope_cm-1_per_GPa": -1.8, "kinetic_energy_and_motion": "Cd 37%, Cu 30%, Se 18%"}, {"frequency_cm-1": 55, "symmetry": "B1", "allowed_in": "Raman and infrared", "gruneisen_parameter": -2.2, "slope_cm-1_per_GPa": -1.8, "kinetic_energy_and_motion": "Cu 44%, Cd 32%"}, {"frequency_cm-1": 66, "symmetry": "A2", "allowed_in": "Raman", "gruneisen_parameter": -0.1, "slope_cm-1_per_GPa": -0.1, "kinetic_energy_and_motion": "Cu 83%"}, {"frequency_cm-1": 69, "symmetry": "A1", "allowed_in": "Raman and infrared", "gruneisen_parameter": -0.1, "slope_cm-1_per_GPa": -0.1, "kinetic_energy_and_motion": "Cd 52%, Sn 29%"}, {"frequency_cm-1": 82, "symmetry": "B1", "allowed_in": "Raman and infrared", "gruneisen_parameter": -0.3, "slope_cm-1_per_GPa": -0.4, "kinetic_energy_and_motion": "Cu 38%, Sn 29%, Se 26%"}, {"frequency_cm-1": 90, "symmetry": "B2", "allowed_in": "Raman and infrared", "gruneisen_parameter": 0.3, "slope_cm-1_per_GPa": 0.4, "kinetic_energy_and_motion": "Cu 36%, Sn 35%, Cd 16%"}, {"frequency_cm-1": 133, "symmetry": "A1", "allowed_in": "Raman and infrared", "gruneisen_parameter": 2.3, "slope_cm-1_per_GPa": 4.6, "kinetic_energy_and_motion": "Cu 77%"}, {"frequency_cm-1": 133, "symmetry": "B1", "allowed_in": "Raman and infrared", "gruneisen_parameter": 2.1, "slope_cm-1_per_GPa": 4.2, "kinetic_energy_and_motion": "Cu 63%, Cd 23%; stretches Cu–Se"}, {"frequency_cm-1": 144, "symmetry": "B2", "allowed_in": "Raman and infrared", "gruneisen_parameter": 2.2, "slope_cm-1_per_GPa": 4.8, "kinetic_energy_and_motion": "Cu 64%, Cd 17%, Sn 17%"}, {"frequency_cm-1": 165, "symmetry": "B2", "allowed_in": "Raman and infrared", "gruneisen_parameter": 3.0, "slope_cm-1_per_GPa": 7.4, "kinetic_energy_and_motion": "Se 52%, Cu 45%; stretches Cu–Se"}, {"frequency_cm-1": 173, "symmetry": "A2", "allowed_in": "Raman", "gruneisen_parameter": 2.21, "slope_cm-1_per_GPa": 5.8, "kinetic_energy_and_motion": "Se 86%; stretches Cu–Se"}, {"frequency_cm-1": 177, "symmetry": "B1", "allowed_in": "Raman and infrared", "gruneisen_parameter": 2.0, "slope_cm-1_per_GPa": 5.4, "kinetic_energy_and_motion": "Se 68%, Cd 20%"}, {"frequency_cm-1": 187, "symmetry": "A1", "allowed_in": "Raman and infrared", "gruneisen_parameter": 1.35, "slope_cm-1_per_GPa": 3.9, "kinetic_energy_and_motion": "Se 77%, Cd 19%"}, {"frequency_cm-1": 214, "symmetry": "A1", "allowed_in": "Raman and infrared", "gruneisen_parameter": 1.31, "slope_cm-1_per_GPa": 4.3, "kinetic_energy_and_motion": "Se 67%, Sn 24%"}, {"frequency_cm-1": 223, "symmetry": "B1", "allowed_in": "Raman and infrared", "gruneisen_parameter": 1.51, "slope_cm-1_per_GPa": 5.1, "kinetic_energy_and_motion": "Se 50%, Sn 39%"}, {"frequency_cm-1": 248, "symmetry": "B1", "allowed_in": "Raman and infrared", "gruneisen_parameter": 2.75, "slope_cm-1_per_GPa": 10.4, "kinetic_energy_and_motion": "S 67%, Cu 20%; stretches Cu–S"}, {"frequency_cm-1": 251, "symmetry": "B2", "allowed_in": "Raman and infrared", "gruneisen_parameter": 1.92, "slope_cm-1_per_GPa": 7.3, "kinetic_energy_and_motion": "S 84%"}, {"frequency_cm-1": 263, "symmetry": "A1", "allowed_in": "Raman and infrared", "gruneisen_parameter": 1.46, "slope_cm-1_per_GPa": 5.9, "kinetic_energy_and_motion": "S 89%"}, {"frequency_cm-1": 277, "symmetry": "A2", "allowed_in": "Raman", "gruneisen_parameter": 1.98, "slope_cm-1_per_GPa": 8.4, "kinetic_energy_and_motion": "S 96%; stretches Cu–S"}, {"frequency_cm-1": 310, "symmetry": "B2", "allowed_in": "Raman and infrared", "gruneisen_parameter": 1.46, "slope_cm-1_per_GPa": 6.9, "kinetic_energy_and_motion": "S 83%, Sn 16%"}, {"frequency_cm-1": 315, "symmetry": "A1", "allowed_in": "Raman and infrared", "gruneisen_parameter": 1.49, "slope_cm-1_per_GPa": 7.1, "kinetic_energy_and_motion": "S 86%"}], "bulk_modulus_GPa": 66, "percent_change_of_axes_for_1_percent_of_volume": {"a": 0.3, "b": 0.35, "c": 0.35}}, "ground_state": {"method": "r²SCAN", "program": "dft", "energy_above_hull_meV_per_atom": 20, "magnetic_order": "none"}, "notes_on_the_results": {"notes": ["A separate calculation of its harmonic spectrum, by frozen waves, found no imaginary mode at its own wavevectors."]}, "run_times": {"this_property": ["r²SCAN relaxation in a fixed cell, 6 runs (8 atoms, 200 k-points): from 8 s (2 steps) to 17 s (5 steps) on 16 vCPUs (AMD EPYC), summing to 72 s.", "r²SCAN DFPT Γ-point phonons with their ground state, 4 runs (8 atoms): from 41 s (200 k-points) to 2.9 min (864 k-points) on 16 vCPUs (AMD EPYC), summing to 7.3 min.", "Together these used 2.3 vCPU-hours."]}}